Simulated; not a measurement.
{"formula": "BaNiP2O7", "space_group": "P-1", "property": "lattice thermal conductivity", "of": {"temperature_K": 600}, "method": {"name": "the phonons' Boltzmann equation with three-phonon, four-phonon and isotope scattering but none by spins, and wave-like tunnelling between branches, on forces from r²SCAN+U", "program": "The DFT code, phono3py 4.13 and FourPhonon 1.3, with our own scripts for the force constants", "known_error": "In our test of r²SCAN near 300 K on 7 crystals with such strongly damped phonons, it was typically a factor of 1.4 from the measured value, and mostly too low. None of those was a metal or a magnet, or held hydrogen."}, "notes": ["The crystal is taken as perfectly ordered, and any mixing of its elements on one kind of site, as in a solid solution, would usually lower the conductivity, and greatly if their masses differ widely.", "The conductivity is a mean over directions, for the perfect lattice as it is at 0 K, whether or not that survives to this temperature.", "The force constants were fitted to the forces in 70 randomly displaced supercells, with Born charges found by perturbation theory with PBEsol+U, on the crystal as relaxed in that, with a U of 6.2 eV on Ni.", "The forces are those of the antiferromagnetic state that was calculated, at 0 K. Heat that the spins carry is left out, and so is their scattering of phonons. That scattering would lower the lattice's part, above all where the spins are disordered. In our test at 300 K, MnF₂, MnO and MnTe, and NiO and Fe₂O₃ with a U, came out at 0.7 to 1.4 times their measured conductivities, but Cr₂O₃ at 3.4 times.", "The strongest bonds set the cubic forces' share, which says little of a loosely held atom.", "The carriers' medians are weighted by the heat that each mode carries, and that of the free path needn't be the product of the other two. These medians follow whichever modes still carry the heat, so more scattering can raise them.", "The carriers' speed along a direction is only its part that way, and the figures that name no direction are of the mean.", "Branches are counted from the lowest at each wavevector.", "The phonons' mesh has 315 wavevectors, and a listed mode's share of the heat is that of all its equivalent wavevectors together. The modes nearest Γ also stand for the longer waves that the mesh misses, so their shares, and those of the lowest frequencies, depend on the mesh. The four-phonon rates are sampled at random, so the lifetime and share of a mode that is scattered mostly that way can be far off.", "Tunnelling between branches is in the conductivity, and is left out of the shares of the heat and of the medians.", "An element's sites are numbered in the order in which the structure lists them.", "The heat capacity and the diffusivity too are the vibrations' alone.", "Wavevectors q are in the reciprocal axes of the conventional cell.", "The remaining notes are on the crystal's structure and ground state.", "In our tests on oxides of divalent Mn or Ni, the gap in r²SCAN with a U was mostly too narrow, by up to 1.8 eV.", "r²SCAN+U can choose the wrong magnetic order, or give one to a crystal that really has none."], "caution": "Some of these results are doubtful; see the notes after them.", "values": {"conductivity_W_per_m_K": 1.3, "conductivity_by_axis_W_per_m_K": {"a": 1.9, "b": 0.89, "c": 1.2}, "isotopically_pure_conductivity_W_per_m_K": 1.3, "conductivity_in_100_nm_grains_W_per_m_K": 1.2, "conductivity_by_axis_within_one_100_nm_grain_W_per_m_K": {"a": 1.7, "b": 0.79, "c": 1.1}, "frequency_below_which_heat_is_carried_in_100_nm_grains_cm-1": {"50%": 59, "90%": 387}, "percent_of_heat_by_the_lowest_three_branches_in_100_nm_grains": 60, "lattice_thermal_diffusivity_mm2_per_s": 0.49, "isochoric_heat_capacity_MJ_per_m3_K": 2.77, "heat_carriers": {"median_free_path_nm": 7.3, "median_speed_km_per_s": 2.5, "median_lifetime_ps": 2.7, "percent_of_heat_capacity_that_carries_half_the_heat": 0.68}, "heat_carriers_along_the_best_direction": {"median_speed_km_per_s": 1.8, "median_lifetime_ps": 2.0, "percent_of_heat_capacity_that_carries_half_the_heat": 0.84}, "heat_carriers_along_the_worst_direction": {"median_speed_km_per_s": 1.6, "median_lifetime_ps": 4.3, "percent_of_heat_capacity_that_carries_half_the_heat": 0.24}, "frequency_below_which_heat_is_carried_cm-1": {"50%": 52, "90%": 303}, "percent_of_heat_by_frequency_cm-1": {"0 to 200": 87, "200 to 400": 5, "400 to 600": 2, "600 to 800": 1, "800 to 1000": 1, "1000 to 1200": 4, "over 1200": 1}, "percent_of_heat_by_branch": {"1": 22, "2": 23, "3": 20, "4": 3, "5": 2, "6": 2, "7 to 66": 27}, "modes_that_carry_the_most_heat": [{"branch": 1, "at": "q = (1/9, 0, 0)", "equivalent_wavevectors": 2, "frequency_cm-1": 18, "speed_km_per_s": 2.7, "lifetime_ps": 39, "percent_of_heat": 4.4}, {"branch": 3, "at": "q = (0, 0, 1/5)", "equivalent_wavevectors": 2, "frequency_cm-1": 50, "speed_km_per_s": 5.0, "lifetime_ps": 5.5, "percent_of_heat": 2.9}, {"branch": 2, "at": "q = (0, 1/7, 0)", "equivalent_wavevectors": 2, "frequency_cm-1": 17, "speed_km_per_s": 2.6, "lifetime_ps": 27, "percent_of_heat": 2.8}, {"branch": 3, "at": "q = (1/9, −1/7, 0)", "equivalent_wavevectors": 2, "frequency_cm-1": 49, "speed_km_per_s": 5.4, "lifetime_ps": 6.2, "percent_of_heat": 2.7}, {"branch": 3, "at": "q = (0, 1/7, −1/5)", "equivalent_wavevectors": 2, "frequency_cm-1": 49, "speed_km_per_s": 5.2, "lifetime_ps": 5.0, "percent_of_heat": 2.5}, {"branch": 1, "at": "q = (0, 1/7, 0)", "equivalent_wavevectors": 2, "frequency_cm-1": 17, "speed_km_per_s": 2.7, "lifetime_ps": 23, "percent_of_heat": 2.4}, {"branch": 3, "at": "q = (1/9, 0, 0)", "equivalent_wavevectors": 2, "frequency_cm-1": 46, "speed_km_per_s": 5.7, "lifetime_ps": 4.3, "percent_of_heat": 2.2}, {"branch": 3, "at": "q = (0, 1/7, 0)", "equivalent_wavevectors": 2, "frequency_cm-1": 28, "speed_km_per_s": 4.2, "lifetime_ps": 8.0, "percent_of_heat": 2.0}], "heat_capacity_weighted_anharmonic_linewidth_percent_of_frequency": 4.3, "cubic_forces_at_classical_thermal_displacements_percent_of_harmonic": 19, "four_phonon_percent_of_heat_carrying_phonons_scattering": 25, "tunnelling_percent_of_conductivity": 28}, "structure": {"cell": {"a": 5.296, "b": 7.297, "c": 7.599, "alpha": 101.94, "beta": 91.8, "gamma": 95.33}, "sites": [["Ba", "2i", 0.1927, 0.2777, 0.4332], ["Ni", "2i", 0.1786, 0.1244, 0.9021], ["P", "2i", 0.2953, 0.6941, 0.9], ["P", "2i", 0.3128, 0.7706, 0.2843], ["O", "2i", 0.0902, 0.8923, 0.2979], ["O", "2i", 0.1077, 0.8483, 0.9108], ["O", "2i", 0.2093, 0.5266, 0.7554], ["O", "2i", 0.2748, 0.6286, 0.0898], ["O", "2i", 0.3028, 0.652, 0.4251], ["O", "2i", 0.4321, 0.2217, 0.1076], ["O", "2i", 0.4307, 0.114, 0.7088]], "relaxed_in": "r²SCAN+U (U = 2.4 eV on Ni)", "starting_structure": "a calculated one from the Materials Project"}, "ground_state": {"method": "r²SCAN+U", "program": "dft", "energy_above_hull_meV_per_atom": 0, "magnetic_order": "antiferromagnetic"}, "notes_on_the_results": {"notes": ["The conductivity would be 30% higher without four-phonon scattering, and 1% lower in the relaxation-time approximation.", "Our own correction for the longest sound waves, which phono3py's mesh samples poorly, gives 11% of the conductivity.", "The grains' walls are taken to scatter every phonon. The conductivity in grains includes 0.37 W/(m K) of tunnelling, which was calculated again with the walls' scattering added to the modes' widths. The values by axis within one grain include tunnelling.", "Tunnelling isn't calculated again for the mean values without four-phonon scattering and with one isotope of each element, but is held at 0.37 W/(m K).", "By the fitted force constants, the lowest optical mode at Γ is 68 cm⁻¹, moving the atoms mostly along a, with 67% of its kinetic energy on Ba and 16% on O; and the lowest mode of the waves that double the cell, at q = (0, 1/2, 0), is 39 cm⁻¹, with 37% of its kinetic energy on O (13% on O3), 28% on Ni, 18% on P (12% on P1) and 17% on Ba. Under 40 cm⁻¹ the fit can be off by tens of cm⁻¹, and can hide a weak instability. A mode can be low because its atoms are heavy, so these shares needn't show which atom is held most loosely.", "At 600 K its phonons are strongly damped. Heat then also shifts their frequencies, which is left out, and can change the value by a third or more.", "A separate calculation of its harmonic spectrum, by frozen waves, found no imaginary mode at its own wavevectors."]}, "run_times": {"this_property": ["Drawing of randomly displaced supercells: 6 s on 4 vCPUs (AMD EPYC).", "r²SCAN+U single point, 74 runs (spin-polarised): from 29 s (132 atoms, 2 k-points) to 2.7 min (220 atoms, 4 k-points) on 16 vCPUs, summing to 84 min.", "PBEsol+U single point, 2 runs (44 atoms, spin-polarised): 16 s (18 k-points) and 39 s (80 k-points) on 16 vCPUs (AMD EPYC).", "PBEsol+U relaxation (44 atoms, 18 k-points, spin-polarised, 7 steps): 40 s on 16 vCPUs (AMD EPYC).", "PBEsol+U single point with band energies, 2 runs (44 atoms, 80 k-points, spin-polarised): 58 s (bands at 23 k-points) and 77 s (bands at 76 k-points) on 16 vCPUs (AMD EPYC).", "PBEsol+U DFPT permittivity and Born charges with their ground state (44 atoms, 18 k-points, further k-points of its own for the field's response, spin-polarised): 2.0 min on 16 vCPUs (AMD EPYC).", "phono3py and FourPhonon, phonon Boltzmann transport with three-phonon scattering and randomly sampled four-phonon processes, after a fit of force constants to given forces (22 atoms, 315 three-phonon q-points): 19 min on 16 vCPUs (AMD EPYC).", "Together these used 29 vCPU-hours."]}}